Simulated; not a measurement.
{"formula": "Fe4Pt", "space_group": "I4/m", "property": "phonon-limited electrical resistivity", "method": {"name": "Harmonic phonons and their coupling to each spin's electrons by linear response in PBEsol, without spin–orbit coupling, and then the Boltzmann equation with the spins held in the ground state's order, whose result our own script scales to the converged plasma energies", "program": "dft", "known_error": "It leaves out magnons and disorder of the spins, and in our tests it gave 0.24 to 0.79 times the measured resistivities of seven magnets that are ordered at 300 K, and Fe's current a polarisation of 21%, against 77% measured in a film (arXiv:2412.20531)."}, "notes": ["Its metals are perfectly ordered here, and a real alloy of them may not be. The resistivity is the ordered model's. Scattering by disorder is left out, and can far outweigh the phonons', so the disordered alloy's may be many times higher.", "The mesh of phonons stands for a supercell 13 Å wide.", "The resistivity that is given without an axis is the inverse of the conductivity's mean over directions, any mean free path is a mean too, and each plasma energy a root mean square.", "The current is shared between the spins by Ziman's formula, as if only phonons scattered, and no collision flipped a spin.", "Magnons and disorder of the spins are left out. They add to the resistivity and mix the two spins' currents, the more so the nearer the ordering temperature is, which isn't calculated here. Spin–orbit coupling, which mixes the spins, is left out too, and may matter with Pt.", "A magnet's phonons are interpolated plainly, with no correction from the mesh for the Fermi surface, which can put λ a fifth or more off.", "These numbers are for spins that are held in order, which can itself make directions differ. If the real crystal orders only below 300 K, or not at all, then at 300 K its current isn't polarised, and any disordered moments may scatter more than the phonons do.", "It's in PBEsol since we don't run r²SCAN's linear response on magnets.", "The remaining notes are on the crystal's structure and ground state.", "r²SCAN puts the magnetic metals Cr, Fe and Co too low in energy beside many of their compounds, so one that has been made can seem unstable, most of all where that element is among its competing phases.", "r²SCAN can give a metal moments that are too large, or that the real one lacks, and can choose the wrong order."], "caution": "Some of these results are doubtful; see the notes after them.", "values": {"resistivity_300K_microohm_cm": 4.2, "resistivity_by_axis_300K_microohm_cm": {"a": 4.5, "c": 3.8}, "current_weighted_mean_free_path_300K_nm": 38, "currents_spin_polarisation_towards_the_majority_percent": 86, "largest_size_of_that_polarisation_along_any_direction_percent": 87, "carriers_by_spin": {"majority": {"plasma_energy_eV": 4.7, "states_at_fermi_level_per_eV_per_atom": 0.18, "electron_phonon_coupling_lambda": 0.09, "transport_electron_phonon_coupling": 0.09}, "minority": {"plasma_energy_eV": 2.8, "states_at_fermi_level_per_eV_per_atom": 0.43, "electron_phonon_coupling_lambda": 0.42, "transport_electron_phonon_coupling": 0.42}}}, "structure": {"cell": {"a": 6.597, "c": 2.901}, "sites": [["Fe", "8h", 0.1899, 0.3944, 0], ["Pt", "2a", 0, 0, 0]], "relaxed_in": "r²SCAN", "starting_structure": "a calculated one from the Alexandria database"}, "ground_state": {"method": "r²SCAN", "program": "dft", "energy_above_hull_meV_per_atom": 5, "magnetic_order": "ferromagnetic"}, "notes_on_the_results": {"notes": ["The values aren't for the structure given, but for the one to which it relaxes again in PBEsol, where its volume is 4.0% smaller. The moments within its atoms' spheres are 11% below the ground state's, and its net moment is 10.95 μB per formula unit, against the ground state's 11.90.", "Any mean free path isn't scaled to the converged plasma energies, and its convergence wasn't checked. With an eighth of the points on the mesh for the Fermi surface, the resistivity differs by up to 8%. For a spin that carries much of the current, the density of states on the mesh for the Fermi surface is 7% above the converged one, so λ is probably about as much too high. The phonons' own mesh wasn't refined."]}, "run_times": {"this_property": ["PBEsol single point, 2 runs (5 atoms, spin-polarised): 4 s (160 k-points) and 11 s (1,536 k-points) on 4 vCPUs (Intel Xeon 6975P-C).", "PBEsol relaxation (5 atoms, 648 k-points, spin-polarised, 6 steps): 10 s on 4 vCPUs (AMD EPYC 9R45).", "PBEsol DFPT electron–phonon coupling with its ground state and Boltzmann resistivity (5 atoms, 648 k-points, 24-point q-mesh, 8,232-point fine k- and q-mesh, spin-polarised): 53 min on 60 vCPUs (Intel Xeon).", "Together these used 53 vCPU-hours."]}}